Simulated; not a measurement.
{"title": "C₂H₄(g) → C₂H₄*, at two top atoms that face each other across a trough (bare Ge and bare Ge) on otherwise H-covered Ge(110)", "sort": "addition to dangling bonds", "process": "epitaxy on Ge from the vapour, or its doping, pretreatment or contamination", "equation": "C₂H₄(g) → C₂H₄*", "surface": "H-covered Ge(110): unreconstructed. Each dangling bond bears H, except at the reacting site. The site is two top atoms that face each other across a trough (Ge and Ge), which are bare. What it costs to uncover a site isn't counted. In the equation, * marks a group on the surface.", "molecules": ["ethylene"], "series": [{"series": "addition to dangling bonds, as the crystal changes (reaction: C₂H₄(g) → C₂H₄*; face: (110); cover of the other sites: H; site: two top atoms that face each other across a trough)", "what_changes": "the crystal", "here": "Ge, at two top atoms that face each other across a trough (bare Ge and bare Ge)"}, {"series": "addition to dangling bonds, as the reaction changes (crystal: Ge; face: (110); cover of the other sites: H; at two top atoms that face each other across a trough (bare Ge and bare Ge))", "what_changes": "the reaction", "here": "C₂H₄(g) → C₂H₄*"}], "method": {"slab": "The slab has 5 atomic layers, and was built at the bulk's r²SCAN+rVV10 lattice constants. Its lowest layer is held, as is the underside's ending of H. The top's reconstruction and cover were chosen, and weren't tested against others. For this record DFT relaxed all but the 24 held atoms of the slab's 82 (Ge₆₀H₂₂), in a periodic cell of 12.00 by 11.31 Å at 90° (1.36 nm²) that is 27.5 Å high.", "dft": "Plane-wave PAW DFT in our DFT code, with a cutoff of 510 eV (around which the plane waves fade out), a 2×2 mesh of k-points shifted from Γ by 0.5 and 0.5 of a step, Gaussian smearing of 0.02 eV and a dipole correction. Each gas is one molecule in a box, at the same cutoff. Structures were converged on r²SCAN+rVV10's own forces, to 0.03 eV/Å unless a doubt says otherwise, by our optimiser, in which a learned potential only chooses the next point. Each energy is then a single point with a search for lower electronic states, magnetic ones included. The values in HSE06-D3(BJ), rev-vdW-DF2 and RPBE are such single points on r²SCAN+rVV10's structures, and not those methods' own minima or saddles. RPBE has no dispersion term, so can put a state that dispersion binds, as it does a large adsorbed molecule, far too high.", "search": "Paths were searched with the potential PET-MAD (PET-MAD-S 1.6, learned from r²SCAN without spin), with D3(BJ) added. From 1 choice of reacting atoms it relaxed 101 poses with the bonds half made, tried to climb from 7 of them to saddles, and drove the bonds from 10 other starts, and found 10 paths, repeats included. DFT puts this surface lowest with opposed spins on its two bare atoms, but the potential knows no spin and searched on the closed shell's structure, so a radical's route could have been missed. 3 of the lowest paths were then tried in DFT. The record gives one that runs downhill from the gas if there is one, and otherwise the lowest, preferring those without side reactions. Each saddle has a negative curvature in DFT, and was followed down on both sides. A lower path, or another reaction altogether, may exist. Any barrier between the gas and the path's start wasn't searched for in DFT.", "zero_point_terms": "They are harmonic, from the vibrations of 18 atoms at and around the reacting bonds, with all the others held. Each is for r²SCAN+rVV10's own states, and needn't suit a method whose value is between others."}, "known_errors": ["This sort of step missed our check against measurements. Against the measured activation energy of acetylene's sticking on Si(001), with zero-point terms added and the lowest of our mechanisms, r²SCAN+rVV10 was 0.50 eV too low (311% of its size). On the same structures the error was 0.48 eV (302%) in HSE06-D3(BJ), 0.41 eV (255%) in rev-vdW-DF2, 0.01 eV (6%) in RPBE. An apparent activation energy of sticking is only a rough measure of the saddle's energy from the gas.", "In 94 random steps of this kind, a second search with two to four times the tries found a path more than 0.1 eV lower, or one with no barrier, in 6, where barriers averaged 1.0 eV. Six slower ones hadn't ended, and neither search can find a mechanism that wasn't among its routes.", "On our structures, mostly of non-metals, VASP's single points repeated 133 of r²SCAN+rVV10's barriers to 0.008 eV on average (1% of their mean size), and 159 reaction energies to 0.012 eV (1%). A finer k-mesh moved such values by under 0.01 eV on average (under 1%), and by 0.17 eV at most.", "Energies are electronic ones, extrapolated to no smearing, with no zero-point, thermal or entropy terms and no spin–orbit coupling. They hold for this slab and coverage, and the slab's size wasn't varied for this case."], "reacting_bonds": {"site_and_mechanism": "one C atom bonds to each site", "bonds_to_form": ["C83–Ge8", "C84–Ge10"]}, "outcome": "One saddle was found on the path.", "values": [{"quantity": "barrier", "definition": "The energy of the saddle less that of the adsorbed complex. The path itself starts 0.05 eV above the latter, and no barrier between those two was calculated.", "eV": {"r²SCAN+rVV10": 0.21, "HSE06-D3(BJ)": 0.26, "rev-vdW-DF2": 0.15, "RPBE": 0.06}, "agreement": "The slab's 3 methods with dispersion span 0.11 eV, or 52% of r²SCAN+rVV10's value.", "zero_point_term_to_add_eV": {"r²SCAN+rVV10": -0.03}}, {"quantity": "saddle's energy from the gas", "definition": "The energy of the saddle less that of the reactants apart. It's negative where the saddle lies below the gas's level.", "eV": {"r²SCAN+rVV10": -0.34, "HSE06-D3(BJ)": -0.37, "rev-vdW-DF2": -0.43, "RPBE": 0.12}, "agreement": "The slab's 3 methods with dispersion agree on the sign, and span 0.09 eV, or 26% of r²SCAN+rVV10's value. RPBE, without dispersion, has the opposite sign to r²SCAN+rVV10.", "zero_point_term_to_add_eV": {"r²SCAN+rVV10": 0.04}}, {"quantity": "reverse barrier", "definition": "The energy of the saddle less that of the path's end.", "eV": {"r²SCAN+rVV10": 1.8, "HSE06-D3(BJ)": 1.92, "rev-vdW-DF2": 1.5, "RPBE": 1.47}, "agreement": "The slab's 3 methods with dispersion span 0.42 eV, or 23% of r²SCAN+rVV10's value.", "zero_point_term_to_add_eV": {"r²SCAN+rVV10": -0.07}}, {"quantity": "largest rise", "definition": "Each method's own largest rise from one state to a later one, between the reactants and the products, among the states that it calculated. In r²SCAN+rVV10 it's from the adsorbed complex to the saddle.", "eV": {"r²SCAN+rVV10": 0.21, "HSE06-D3(BJ)": 0.26, "rev-vdW-DF2": 0.15, "RPBE": 0.12}, "agreement": "The slab's 3 methods with dispersion span 0.11 eV, or 52% of r²SCAN+rVV10's value.", "zero_point_term_to_add_eV": {"r²SCAN+rVV10": -0.03}}, {"quantity": "adsorption energy", "definition": "The energy of the adsorbed complex less that of the reactants apart. It's negative where the gas binds, before it reacts. Only places near the reacting sites were searched.", "eV": {"r²SCAN+rVV10": -0.55, "HSE06-D3(BJ)": -0.63, "rev-vdW-DF2": -0.59, "RPBE": 0.06}, "agreement": "The slab's 3 methods with dispersion agree on the sign, and span 0.08 eV, or 15% of r²SCAN+rVV10's value. RPBE, without dispersion, has the opposite sign to r²SCAN+rVV10.", "zero_point_term_to_add_eV": {"r²SCAN+rVV10": 0.07}}, {"quantity": "reaction energy", "definition": "The energy of the path's end less that of the reactants apart. It's negative where the step releases energy. The product is the minimum in which this path ends, and may not be the lowest.", "eV": {"r²SCAN+rVV10": -2.15, "HSE06-D3(BJ)": -2.3, "rev-vdW-DF2": -1.94, "RPBE": -1.35}, "agreement": "The slab's 3 methods with dispersion agree on the sign, and span 0.36 eV, or 17% of r²SCAN+rVV10's value. RPBE, without dispersion, has the same sign as r²SCAN+rVV10.", "zero_point_term_to_add_eV": {"r²SCAN+rVV10": 0.11}}], "rate_constants": {"about": "log₁₀ of rates in s⁻¹ over one saddle at one site, by harmonic transition-state theory. Each takes its method's energies, and r²SCAN+rVV10's quantum vibrations of the atoms that the zero-point terms cover, with those under 50 cm⁻¹ raised to that. The spread is that of the methods with dispersion. It isn't the whole error, since tunnelling, other paths, anharmonic motion and the other atoms' entropy are left out. None is given where a barrier is too low for the theory, or from a molecule that the method binds by under 3kT. They haven't been checked against measurements, and aren't rates of growth or etching.", "tables": [{"of": "From the gas over the saddle. It's for a free site and an ideal gas at 1 Torr, and holds while adsorbed molecules mostly desorb again. None is given where they would mostly fill the site.", "rates": [{"celsius": 300, "log10_per_second": {"r²SCAN+rVV10": 4.3, "HSE06-D3(BJ)": 4.6, "rev-vdW-DF2": null, "RPBE": 0.2}}, {"celsius": 400, "log10_per_second": {"r²SCAN+rVV10": 4.0, "HSE06-D3(BJ)": 4.2, "rev-vdW-DF2": 4.6, "RPBE": 0.5}, "spread_in_decades": 0.6}, {"celsius": 500, "log10_per_second": {"r²SCAN+rVV10": 3.7, "HSE06-D3(BJ)": 3.9, "rev-vdW-DF2": 4.3, "RPBE": 0.7}, "spread_in_decades": 0.6}]}, {"of": "From the adsorbed complex over the saddle. The molecule can desorb instead, so this doesn't rank gases by how readily they react.", "rates": [{"celsius": 300, "log10_per_second": {"r²SCAN+rVV10": 11.1, "HSE06-D3(BJ)": 10.6, "rev-vdW-DF2": 11.6, "RPBE": null}, "spread_in_decades": 1.0}, {"celsius": 400, "log10_per_second": {"r²SCAN+rVV10": 11.3, "HSE06-D3(BJ)": 11.0, "rev-vdW-DF2": 11.8, "RPBE": null}, "spread_in_decades": 0.8}, {"celsius": 500, "log10_per_second": {"r²SCAN+rVV10": 11.5, "HSE06-D3(BJ)": 11.2, "rev-vdW-DF2": 11.9, "RPBE": null}, "spread_in_decades": 0.7}]}, {"of": "Backwards from the path's end over the saddle.", "rates": [{"celsius": 300, "log10_per_second": {"r²SCAN+rVV10": -1.1, "HSE06-D3(BJ)": -2.2, "rev-vdW-DF2": 1.5, "RPBE": 1.8}, "spread_in_decades": 3.7}, {"celsius": 400, "log10_per_second": {"r²SCAN+rVV10": 1.2, "HSE06-D3(BJ)": 0.3, "rev-vdW-DF2": 3.5, "RPBE": 3.7}, "spread_in_decades": 3.2}, {"celsius": 500, "log10_per_second": {"r²SCAN+rVV10": 3.0, "HSE06-D3(BJ)": 2.2, "rev-vdW-DF2": 4.9, "RPBE": 5.1}, "spread_in_decades": 2.7}]}]}, "states": {"about": "All of these are r²SCAN+rVV10's, unless a key names another method. An atom's number is its place in the cell, and a bonded neighbour is any atom within about 1.3 times the sum of the covalent radii, which at a saddle can be a mere contact. Energies count from the surface before the step, with any arriving gas far away. An imaginary wavenumber is from DFT's curvature along a direction that the optimiser's model gave, so its size is a lower limit. Stiff vibrations are the harmonic ones above 1300 cm⁻¹, of the atoms around the reacting bonds alone. Bader's charges are left out where their basins were doubtful, and on a slab with covalent bonds between like atoms, where their signs can mislead. Löwdin's are on another scale, and are too positive by the electrons that their orbitals miss, as their mean shows. Atoms' moments are Hirshfeld's. A slab's gap and edges are those of the whole thin slab at its k-points, surface states and underside included, so they aren't the material's own. Those points omit Γ, so they can overstate even the slab's gap, and serve only to compare states. Where a molecule has no bound empty level, its LUMO is a state of its box. The dipole is the whole cell's, and is positive where its positive end is on top.", "in_order": [{"state": "the surface before the step", "is": "a minimum", "stiff_vibrations_per_cm": [2035, 2037, 2040, 2047], "bonded_neighbours_Å": {"Ge8": "Ge4 2.43, Ge20 2.44, Ge5 2.44", "Ge10": "Ge2 2.43, Ge22 2.44, Ge1 2.44"}, "loewdin_charges_e": {"Ge8": 0.01, "Ge10": 0.01, "mean of all atoms": 0.03}, "moments_muB": {"cell": 0.0, "Ge8": 0.51, "Ge10": -0.5}, "gap_eV": {"r²SCAN+rVV10": 0.79, "HSE06-D3(BJ)": 1.11}, "band_edges_from_the_vacuum_eV": {"r²SCAN+rVV10": {"highest_filled": -4.9, "lowest_empty": -4.11}, "HSE06-D3(BJ)": {"highest_filled": -5.04, "lowest_empty": -3.93}}, "dipole_e_Å": -0.06}, {"state": "the arriving gas", "is": "a molecule of C₂H₄", "stiff_vibrations_per_cm": [1384, 1472, 1683, 3119, 3139, 3196, 3226], "bonded_neighbours_Å": {"C83": "H85 1.08, H86 1.08, C84 1.32", "C84": "H88 1.08, H87 1.08, C83 1.32"}, "loewdin_charges_e": {"C83": -0.29, "C84": -0.29, "mean of all atoms": 0.04}, "homo_lumo_gap_eV": {"r²SCAN+rVV10": 6.24, "HSE06-D3(BJ)": 7.1}}, {"state": "the adsorbed complex", "is": "a minimum off the path, the lowest that was found with the gas whole, which may lie at another site", "energy_eV": -0.55, "lengths_Å": {"C83–Ge10": 2.36, "C84–Ge10": 2.39}, "bonded_neighbours_Å": {"Ge10": "C83 2.36, C84 2.39, Ge1 2.44, Ge2 2.46, Ge22 2.47", "C83": "H85 1.08, H86 1.08, C84 1.36, Ge10 2.36", "C84": "H88 1.08, H87 1.08, C83 1.36, Ge10 2.39"}, "loewdin_charges_e": {"Ge10": 0.25, "C83": -0.24, "C84": -0.22, "mean of all atoms": 0.03}, "gap_eV": {"r²SCAN+rVV10": 1.46, "HSE06-D3(BJ)": 1.92}, "dipole_e_Å": 0.27, "other_bonds_since_the_reactants": "Ge10–C83 formed"}, {"state": "the path's start", "is": "a minimum", "energy_eV": -0.5, "lengths_Å": {"C83–Ge8": 2.4, "C84–Ge10": 3.46}, "other_bonds_since_the_reactants": "Ge8–C84 formed"}, {"state": "the saddle", "is": "a saddle", "energy_eV": -0.34, "lengths_Å": {"C83–Ge8": 2.37, "C84–Ge10": 3.31}, "imaginary_wavenumber_per_cm": 117, "bonded_neighbours_Å": {"Ge8": "C83 2.37, Ge4 2.43, Ge20 2.44, Ge5 2.44", "Ge10": "Ge22 2.47, Ge1 2.48, Ge2 2.48", "C83": "H85 1.09, H86 1.09, C84 1.36, Ge8 2.37", "C84": "H88 1.08, H87 1.08, C83 1.36"}, "loewdin_charges_e": {"Ge8": 0.25, "Ge10": -0.17, "C83": -0.34, "C84": -0.18, "mean of all atoms": 0.03}, "gap_eV": {"r²SCAN+rVV10": 0.73, "HSE06-D3(BJ)": 1.05}, "dipole_e_Å": 0.24}, {"state": "the path's end", "is": "a minimum", "energy_eV": -2.15, "lengths_Å": {"C83–Ge8": 2.02, "C84–Ge10": 2.02}, "bonded_neighbours_Å": {"Ge8": "C83 2.02, Ge20 2.41, Ge4 2.44, Ge5 2.49", "Ge10": "C84 2.02, Ge22 2.41, Ge2 2.44, Ge1 2.49", "C83": "H86 1.09, H85 1.10, C84 1.55, Ge8 2.02", "C84": "H87 1.09, H88 1.10, C83 1.55, Ge10 2.02"}, "loewdin_charges_e": {"Ge8": 0.26, "Ge10": 0.26, "C83": -0.46, "C84": -0.46, "mean of all atoms": 0.03}, "gap_eV": {"r²SCAN+rVV10": 2.02, "HSE06-D3(BJ)": 2.4}, "dipole_e_Å": 0.17}]}, "structures": {"about": "Positions in Å of the reacting groups and the atoms that hold them, with the vacuum along +z. The slab is periodic in its plane, so two bonded atoms may be printed a cell apart. The minima and saddles are r²SCAN+rVV10's.", "the path's start": "Ge1 0.09 11.28 15.21; Ge2 3.87 11.24 15.23; Ge4 1.94 4.18 15.15; Ge5 6.09 4.18 15.12; Ge8 4.00 5.48 14.99; Ge10 1.94 9.71 15.64; Ge20 3.97 7.18 13.19; Ge22 1.97 8.62 13.39; C83 4.50 5.98 17.28; C84 3.69 6.96 16.78; H85 4.10 5.08 17.73; H86 5.57 6.13 17.34; H87 2.61 6.90 16.84; H88 4.10 7.90 16.44", "the saddle": "Ge1 0.10 11.22 15.22; Ge2 3.88 11.22 15.22; Ge4 1.96 4.23 15.17; Ge5 6.04 4.21 15.13; Ge8 4.00 5.55 15.02; Ge10 1.99 9.65 15.55; Ge20 3.96 7.16 13.20; Ge22 1.97 8.60 13.32; C83 4.32 6.30 17.24; C84 3.48 7.36 17.43; H85 4.02 5.32 17.58; H86 5.38 6.49 17.15; H87 2.44 7.24 17.70; H88 3.83 8.38 17.33", "the path's end": "Ge1 0.15 11.12 15.26; Ge2 4.05 11.23 15.20; Ge4 1.96 4.33 15.20; Ge5 5.85 4.44 15.26; Ge8 3.83 5.89 15.21; Ge10 2.17 9.66 15.21; Ge20 4.00 7.09 13.12; Ge22 2.00 8.47 13.12; C83 3.61 7.30 16.64; C84 2.39 8.26 16.64; H85 3.59 6.74 17.58; H86 4.54 7.86 16.63; H87 1.46 7.70 16.64; H88 2.41 8.81 17.58"}, "run_times": ["relaxations with the learned potential PET-MAD and D3(BJ) (82 atoms): 38 s on 8 vCPUs (Intel Xeon).", "r²SCAN+rVV10 relaxation in our DFT code, with the learned potential PET-MAD choosing the steps, 7 runs (82 to 88 atoms): 247 to 1,002 s each on 16 vCPUs (AMD EPYC, Intel Xeon).", "r²SCAN+rVV10 single point in our DFT code, with a search for lower electronic states, 10 runs (82 to 88 atoms): 177 to 567 s each on 16 vCPUs (AMD EPYC, Intel Xeon).", "search for the step's paths with the learned potential PET-MAD and D3(BJ) (88 atoms): 1,330 s on 16 vCPUs (AMD EPYC).", "r²SCAN+rVV10 relaxation of a molecule in our DFT code, with the learned potential PET-MAD choosing the steps (6 atoms): 15 s on 8 vCPUs (AMD EPYC).", "r²SCAN+rVV10 single point of a molecule in our DFT code, with a search for lower electronic states (6 atoms): 28 s on 8 vCPUs (AMD EPYC).", "r²SCAN+rVV10 search for saddles and their ends in our DFT code, with the learned potential PET-MAD choosing the steps (88 atoms): 6,220 s on 16 vCPUs (Intel Xeon).", "rev-vdW-DF2 single point of a molecule in our DFT code, with a search for lower electronic states (6 atoms): 9 s on 8 vCPUs (AMD EPYC).", "RPBE single point of a molecule in our DFT code, with a search for lower electronic states (6 atoms): 5 s on 8 vCPUs (AMD EPYC).", "HSE06-D3(BJ) single point of a molecule in our DFT code, with a search for lower electronic states (6 atoms): 13 s on 8 vCPUs (AMD EPYC).", "rev-vdW-DF2 single point in our DFT code, with a search for lower electronic states (82 atoms): 189 s on 16 vCPUs (AMD EPYC).", "RPBE single point in our DFT code, with a search for lower electronic states (82 atoms): 190 s on 16 vCPUs (Intel Xeon).", "HSE06-D3(BJ) single point in our DFT code, with a search for lower electronic states (82 atoms): 22 s on one H100.", "rev-vdW-DF2 single points on 3 structures in our DFT code, with a search for lower electronic states (88 atoms): 966 s on 16 vCPUs (Intel Xeon).", "RPBE single points on 3 structures in our DFT code, with a search for lower electronic states (88 atoms): 623 s on 16 vCPUs (Intel Xeon).", "HSE06-D3(BJ) single points on 3 structures in our DFT code, with a search for lower electronic states (88 atoms): 72 s on one H100.", "r²SCAN+rVV10 force constants by finite differences in our DFT code, 4 runs (82 to 88 atoms): 2,758 to 3,682 s each on 16 vCPUs (AMD EPYC, Intel Xeon).", "r²SCAN+rVV10 force constants by finite differences in our DFT code (6 atoms): 66 s on 8 vCPUs (AMD EPYC)."]}